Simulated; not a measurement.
{"formula": "BaMo(AsO4)2", "space_group": "P-3", "property": "magnetic ordering temperature, exchange couplings and magnons", "method": {"name": "r²SCAN+U (U = 2.7 eV on Mo) fit to collinear orders' energies, with a classical Monte Carlo", "program": "The DFT code and UppASD 6.0.2", "known_error": "On oxides and fluorides with a U it was mostly too low, and came within a quarter of the measured ordering temperature for 7 of 9 in our first test but only 1 of 11 in a second, where it gave 0.1 to 2 times the measured one, and it was far too high for a ferromagnetic iodide."}, "notes": ["These values belong to the calculated collinear order, which may well not be the real one, and another order would have others.", "The couplings are from the energies of collinear orders, with the relaxed crystal held. 6 runs were made, in cells of up to 24 atoms. The k-meshes have 32 to 36 points.", "They are fitted to E = −Σ J e·e over pairs of unit vectors, so a positive J favours parallel spins. There are 3 couplings, out to 9.4 Å, which take in those of longer bonds. The fit has no separate term for 2 bonds within that reach, the shortest at 8.74 Å, so their couplings are either missing or taken in by others. They have as many terms as there are energies, so nothing tests the fit.", "The model leaves out anisotropy, which can hold a collinear order against a small gain.", "The Curie–Weiss temperature is much rougher than an ordering temperature, and can have the wrong sign where couplings compete.", "A coupling's neighbours are the number of such pairs that an atom of its first site has, on average.", "With the same couplings, quantum spins S would have mean-field and Curie–Weiss temperatures (S + 1)/S times as large as these classical ones.", "With a U the couplings and magnons may still be too strong. Classical spins order too low, which can hide that in the temperature.", "The remaining notes are on the crystal's structure and ground state.", "The gap in r²SCAN+U may be too narrow, but a U on Mo or W can also open a gap in a crystal that is really a metal.", "r²SCAN+U can choose the wrong magnetic order, or give one to a crystal that really has none."], "caution": "Some of these results are doubtful; see the notes after them.", "structure": {"cell": {"a": 5.048, "c": 7.921}, "sites": [["Ba", "1a", 0, 0, 0], ["Mo", "1b", 0, 0, 0.5], ["As", "2d", "1/3", "2/3", 0.2746], ["O", "2d", "1/3", "2/3", 0.0649], ["O", "6g", 0.034, 0.3289, 0.3407]], "relaxed_in": "r²SCAN+U (U = 2.7 eV on Mo)", "starting_structure": "a calculated one from the Alexandria database"}, "values": {"neel_temperature_K": null, "mean_field_temperature_K": null, "curie_weiss_temperature_K": -14, "model_keeps_the_order": false, "magnon_bandwidth_meV": null, "mean_spins_with_what_they_induce_μB": {"Mo": 2.0}, "chief_couplings": [{"pair": "Mo–Mo", "distance_Å": 5.05, "neighbours": 6, "spins": "67% opposed", "J_meV": -0.58}, {"pair": "Mo–Mo", "distance_Å": 7.92, "neighbours": 2, "spins": "opposed", "J_meV": -0.02}, {"pair": "Mo–Mo", "distance_Å": 9.39, "neighbours": 6, "spins": "33% opposed", "J_meV": 0.0}]}, "ground_state": {"method": "r²SCAN+U", "program": "dft", "energy_above_hull_meV_per_atom": 16, "magnetic_order": "antiferromagnetic"}, "notes_on_the_results": {"notes": ["All of one atom's couplings add up to: Mo +1.19 meV. In such a sum each counts as positive where it favours this order. In the model, parallel spins lie 2.4 meV per spin above this order, with the structure held.", "Cooled in UppASD, the model ends in a spiral or canted state, 0.29 meV per spin below this order. That gain is 32.7% of the cooled state's energy. In that state the Mo–Mo pairs at 5.05 Å that are parallel in this order have a mean cosine of −0.50, and the Mo–Mo pairs at 5.05 Å that are opposed in this order have a mean cosine of −0.50.", "In a classical Monte Carlo (UppASD) the cooled state orders at 2.6 K, against 6.9 K in mean field. Since that state isn't the collinear order that was calculated, neither of its temperatures is given as a value. In one direction its order has next to no stiffness, since its layers or chains are hardly coupled or since couplings cancel, and a lone layer or chain of such spins never quite orders. So the Monte Carlo's figure is only an estimate: the temperature at which the order spreads across the finite sample that was simulated, or across one of its layers. Whether and where the real crystal orders would depend on its anisotropy and on quantum fluctuations, which are left out."]}, "run_times": {"this_property": ["r²SCAN+U single point, 4 runs (24 atoms, spin-polarised): from 12 s to 21 s (both of those: 32 k-points) on 16 vCPUs (AMD EPYC), summing to 62 s.", "r²SCAN+U single point, 2 runs (24 atoms, 36 k-points, spin-polarised): 17 to 20 s each on 4 vCPUs (AMD EPYC).", "UppASD, classical Heisenberg Monte Carlo temperature scan with the model's ground state (2 spins and 14 couplings per cell, supercells of some thousands of spins): 29 s on 16 vCPUs (AMD EPYC).", "Together these used 27 vCPU-minutes."]}}